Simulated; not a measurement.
{"formula": "BeAl2O4", "space_group": "Pnma", "property": "the gap and the moments in a hybrid functional", "method": {"name": "a hybrid functional, starting from the crystal as relaxed in r²SCAN", "program": "dft", "settings": {"hybrid": "r2SCAN0"}, "run_in": "r²SCAN0", "as_run": ["The DFT code calculated the crystal as relaxed in r²SCAN, with no atom moved, in r²SCAN0, which has 25% exact exchange at every range, with the rest of exchange and correlation from r²SCAN."], "in_general": "Bands and any moments are made self-consistent in the hybrid from the ground state's magnetic order, with atoms held and without spin–orbit coupling. The less a crystal screens, the more exact exchange it needs. In our tests against 125 nonmagnetic solids' measured gaps, HSE06 was mostly nearer where PBE0 gave under 5 eV, which averaged 0.5 too wide. PBE0 was nearer above. Beyond 6.5 eV both fell short. The DFT code gives the levels and the moments, and our own scripts find the band edges among them."}, "notes": ["The DFT code calculated the crystal as relaxed in r²SCAN, with no atom moved, in r²SCAN0, which has 25% exact exchange at every range, with the rest of exchange and correlation from r²SCAN."], "structure": {"cell": {"a": 9.403, "b": 5.473, "c": 4.422}, "sites": [["Be", "4c", 0.0925, 0.25, 0.4328], ["Al", "4a", 0, 0, 0], ["Al", "4c", 0.2726, 0.25, 0.9949], ["O", "4c", 0.0903, 0.25, 0.7868], ["O", "4c", 0.4333, 0.25, 0.241], ["O", "8d", 0.1632, 0.0157, 0.2568]], "relaxed_in": "r²SCAN", "starting_structure": "a measured one from the Crystallography Open Database"}, "values": {"band_gap_by_r²SCAN0_in_eV": 9.67}, "notes_on_the_results": {"notes": ["Band gap (r²SCAN0): 9.67 eV, direct, at Γ. r²SCAN's own gap is 7.35 eV, and direct."]}, "run_times": {"this_calculation": ["r²SCAN0 single point with band energies (28 atoms, 30 k-points, bands at 4 k-points): 51 s on 16 vCPUs (AMD EPYC)."]}}